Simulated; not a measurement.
{"title": "The residual resistivity of TiSi2 (C49) with O between the sites, 6.1 for each 100 of all its sites", "composition, at.%": {"Ti": 31.4, "Si": 62.9, "O": 5.7}, "the perfect crystal": "TiSi2 (C49), Cmcm (63)", "series": ["The residual resistivity of TiSi2 (C49) with O between the sites", "The residual resistivity of TiSi2 (C49) with defects, about 6 for each 100 of all the crystal's sites", "The residual resistivity of conductors with O between the sites, about 6 for each 100 of all the crystal's sites"], "method": "The Kubo–Greenwood formula, summed by our own script on the levels and velocities of plane-wave PAW DFT in VASP 6.6.1, in r²SCAN, PBEsol and LDA, all on structures that PBEsol relaxed at 520 eV on 2×2×2 k-points. Each method has one self-consistent run on each cell, on 8 other inequivalent k-points, at 400 eV, with a Gaussian smearing of 0.1 eV and the PBE PAW datasets O, Si and Ti_pv. The runs have no spin, and no moments were tried. A periodic cell conducts perfectly by itself, so each one's conductivity, as a mean over directions, was summed with an added scattering rate η of 0.1 to 0.5 eV (a Lorentzian's half width), and fitted to 1/(ρ + aη) + cη. The result is the cells' mean ρ, and the extrapolation is our own. The atoms are at rest, so it leaves out phonons, as well as grain boundaries, surfaces, spin–orbit coupling and localisation beyond the cell.", "structures found by": "Three supercells of different shapes each had 66 Ti and 132 Si sites. In each, 12 O atoms were put at random, but at least 2.45 Å apart, on images of one place. That place is the lowest that the learned potential PET-MAD found for a lone one, by relaxing it from 8 holes and points between neighbours. Each cell was shaken and relaxed on PET-MAD, and PBEsol then relaxed its atoms and its cell. The disorder is frozen in, and wasn't annealed. We didn't calculate whether the crystal would hold so much, or would hold it in this form, so a real film may instead have other defects, clusters or a second phase.", "our tests": "We compared about 680 of our results with about 3 defects for each 100 sites, in PBEsol, with the dilute limit by another method and program, which they needn't match exactly. In hosts with ample carriers, about 530 defects with no spin gave a median of 0.99 times that limit, with four fifths between 0.78 and 1.22 times, and all between 0.3 and 2.5. Another 70 weak scatterers, whose limit is under 5 µΩ·cm, gave 0.8 to 2.3 times, and 34 that were run with spin 0.2 to 1.9. In semimetals and other hosts with few carriers, 46 gave 0.1 to 3.3 times. That leaves out the cases that we call unresolved and ten whose guests lay in another place, and no larger amount was compared. The functionals share these errors, so their spread is no bound on them.", "lab check": "This method narrowly passed its lab check on crystals. r²SCAN (or PBEsol, for three with moments) was off by a factor of 1.32 on average, where our limit for passing is 1.35, against the measured residual resistivities of 21 crystals with 2 to 26% of vacancies or solutes. It gave 0.6 to 1.3 times the measured value, but 3.5 times for one nitride whose perfect crystal is unstable. It put in the right order all ten pairs that differ only in amount, and whose measured values differ by over 20%. None had interstitials or exchanged atoms, and none was of NiAl, TiN, Ru, Mo, Rh or Ir.", "results": {"r²SCAN": {"the residual resistivity, in µΩ·cm": 146, "the same from each cell alone, µΩ·cm": [139, 166, 133], "the same from η of 0.2 to 0.6 eV, µΩ·cm": 158, "the same for the perfect crystal, which should give zero, µΩ·cm": 7.4, "states at the Fermi level, per eV and atom": 0.32, "the perfect crystal's states there": 0.24}, "PBEsol": {"the residual resistivity, in µΩ·cm": 142, "the same from each cell alone, µΩ·cm": [135, 158, 132], "the same from η of 0.2 to 0.6 eV, µΩ·cm": 153, "the same for the perfect crystal, which should give zero, µΩ·cm": 8.7, "states at the Fermi level, per eV and atom": 0.35, "the perfect crystal's states there": 0.26}, "LDA": {"the residual resistivity, in µΩ·cm": 144, "the same from each cell alone, µΩ·cm": [137, 161, 133], "the same from η of 0.2 to 0.6 eV, µΩ·cm": 155, "the same for the perfect crystal, which should give zero, µΩ·cm": 9.2, "states at the Fermi level, per eV and atom": 0.35, "the perfect crystal's states there": 0.26}}, "the methods' range, as % of their mean": 3, "the resistivity over the number of defects for each 100 of all the sites, µΩ·cm": {"r²SCAN": 24, "PBEsol": 23, "LDA": 24}, "each element's rough share of the states at the Fermi level within the atoms' spheres, in r²SCAN, %": {"Ti": 80, "Si": 18, "O": 2}, "cells with as many guests that began elsewhere (each has its own random arrangements)": {"begun at the place that a later DFT search found": {"r²SCAN": {"their mean energy over these cells', eV for each guest": -0.13, "the residual resistivity, in µΩ·cm": 126}, "PBEsol": {"their mean energy over these cells', eV for each guest": -0.12, "the residual resistivity, in µΩ·cm": 127}, "LDA": {"their mean energy over these cells', eV for each guest": -0.11, "the residual resistivity, in µΩ·cm": 127}}}, "the relaxed cells, in PBEsol": {"density, g/cm³": 4.04, "the perfect crystal's density, g/cm³": 4.13, "swelling over the perfect crystal with as many sites, % by volume (unsure by 0.5 points or more)": 5.1, "a guest's mean number of host atoms within 1.25 times its distance from the second nearest": {"Si": 1.6, "Ti": 3.0}, "the largest principal strain of any cell against the perfect crystal, at equal volumes, % (unsure by up to 2 points)": 1.5, "rms move of the atoms from their sites, Å": 0.16, "shortest and typical distance from an atom of the first element to the nearest of the second, Å": {"O–O": [2.39, 3.69], "O–Ti": [2.0, 2.05], "O–Si": [1.66, 1.67], "Ti–Ti": [3.23, 3.31], "Ti–Si": [2.36, 2.52], "Si–Si": [2.37, 2.51]}}, "the first cell": {"vectors, Å": [[1.826, -6.806, -10.736], [14.448, -0.072, 3.599], [0.08, -13.59, 7.156]], "atoms, Å": [["O", 13.14, -6.17, 0.79], ["O", 0.61, -12.97, 4.31], ["O", 1.64, -7.48, -0.82], ["O", 7.73, -14.22, 6.33], ["O", 15.06, -13.06, 4.6], ["O", 13.96, -14.29, -0.83], ["O", 8.64, -7.42, -0.96], ["O", 4.19, -14.28, 2.65], ["O", 4.99, -7.38, 2.81], ["O", 5.17, -7.42, -0.81], ["O", 11.22, -14.17, 6.28], ["O", 12.23, -6.11, 4.46], ["Si", 3.63, -7.63, -8.07], ["Si", 3.71, -19.61, -2.71], ["Si", 3.74, -17.07, -0.93], ["Si", 1.78, -3.36, 0.9], ["Si", 3.64, -7.65, -4.53], ["Si", 3.64, -6.03, -6.31], ["Si", 3.59, -3.49, -4.5], ["Si", 3.65, -10.2, -6.23], ["Si", 3.46, -7.65, -0.83], ["Si", 3.55, -6.02, -2.75], ["Si", 3.57, -3.39, -0.88], ["Si", 3.68, -10.22, -2.64], ["Si", 3.34, -7.55, 2.78], ["Si", 3.48, -5.85, 0.94], ["Si", 5.42, -10.18, -8.03], ["Si", 3.74, -10.2, 0.96], ["Si", 5.56, -14.42, -4.51], ["Si", 5.39, -12.64, -6.15], ["Si", 5.46, -10.24, -4.46], ["Si", 3.74, -10.19, 4.47], ["Si", 5.57, -14.44, -0.92], ["Si", 5.53, -12.84, -2.7], ["Si", 5.52, -10.29, -0.89], ["Si", 5.53, -17.05, -2.7], ["Si", 5.85, -14.41, 2.66], ["Si", 5.66, -12.76, 0.82], ["Si", 5.6, -10.28, 2.73], ["Si", 5.52, -17.04, 0.89], ["Si", 5.35, -14.48, 6.3], ["Si", 5.63, -12.78, 4.6], ["Si", 5.5, -10.24, 6.27], ["Si", 5.38, -3.41, -2.71], ["Si", 7.2, -7.64, -8.01], ["Si", 5.48, -12.84, 8.07], ["Si", 7.31, -17.06, -0.91], ["Si", 5.37, -3.39, 0.92], ["Si", 7.26, -7.64, -4.47], ["Si", 7.22, -6.02, -6.26], ["Si", 7.29, -17.06, 2.69], ["Si", 7.24, -10.21, -6.26], ["Si", 6.98, -7.64, -0.91], ["Si", 7.1, -5.94, -2.75], ["Si", 7.14, -3.47, -0.88], ["Si", 7.29, -10.21, -2.7], ["Si", 7.53, -7.69, 2.7], ["Si", 7.13, -5.96, 0.97], ["Si", 7.2, -3.41, 2.7], ["Si", 7.35, -10.23, 0.88], ["Si", 9.13, -14.43, -4.47], ["Si", 7.25, -6.04, 4.46], ["Si", 9.06, -10.24, -4.49], ["Si", 7.35, -10.24, 4.54], ["Si", 9.1, -14.43, -0.9], ["Si", 9.09, -12.83, -2.7], ["Si", 9.13, -10.29, -0.93], ["Si", 9.12, -17.04, -2.65], ["Si", 9.04, -14.43, 2.69], ["Si", 9.08, -12.84, 0.89], ["Si", 9.11, -10.22, 2.69], ["Si", 9.09, -17.08, 0.91], ["Si", 9.39, -14.48, 6.29], ["Si", 9.16, -12.78, 4.46], ["Si", 9.08, -10.2, 6.32], ["Si", 8.99, -3.43, -2.7], ["Si", 10.79, -7.64, -7.99], ["Si", 9.16, -12.75, 8.17], ["Si", 10.9, -17.04, -0.85], ["Si", 8.96, -3.37, 0.88], ["Si", 10.9, -7.68, -4.49], ["Si", 10.81, -6.03, -6.22], ["Si", 10.9, -17.09, 2.7], ["Si", 10.84, -10.21, -6.26], ["Si", 11.05, -7.69, -0.9], ["Si", 10.82, -6.06, -2.7], ["Si", 10.76, -3.47, -0.93], ["Si", 10.91, -10.22, -2.71], ["Si", 10.82, -7.64, 2.58], ["Si", 10.62, -5.96, 0.81], ["Si", 10.78, -3.44, 2.69], ["Si", 10.92, -10.2, 0.91], ["Si", 10.83, -7.67, 6.38], ["Si", 10.53, -6.06, 4.44], ["Si", 12.69, -10.27, -4.51], ["Si", 10.89, -10.19, 4.49], ["Si", 12.3, -14.4, -0.84], ["Si", 12.59, -12.73, -2.72], ["Si", 12.72, -10.23, -0.87], ["Si", 12.71, -16.96, -2.6], ["Si", 12.7, -14.38, 2.67], ["Si", 12.58, -12.67, 0.96], ["Si", 12.7, -10.22, 2.71], ["Si", 12.72, -17.0, 0.92], ["Si", 12.89, -14.56, 6.24], ["Si", 12.53, -12.67, 4.4], ["Si", 12.63, -10.14, 6.29], ["Si", 12.71, -17.01, 4.47], ["Si", 12.64, -0.8, 2.69], ["Si", 12.54, -12.65, 8.19], ["Si", 14.56, -17.11, -0.84], ["Si", 12.56, -3.31, 0.84], ["Si", 14.48, -7.68, -4.5], ["Si", 14.54, -19.62, 0.92], ["Si", 14.53, -17.08, 2.69], ["Si", 12.66, -3.37, 4.45], ["Si", 14.6, -7.83, -0.99], ["Si", 14.45, -6.11, -2.68], ["Si", 14.44, -3.53, -0.9], ["Si", 14.5, -10.28, -2.67], ["Si", 14.38, -7.54, 2.79], ["Si", 14.81, -6.1, 0.82], ["Si", 14.39, -3.47, 2.66], ["Si", 14.54, -10.27, 0.95], ["Si", 14.55, -7.63, 6.31], ["Si", 14.56, -5.89, 4.63], ["Si", 1.83, -10.2, -8.06], ["Si", 14.47, -10.22, 4.51], ["Si", 2.05, -14.48, -4.41], ["Si", 1.9, -12.83, -6.16], ["Si", 1.87, -10.25, -4.47], ["Si", 14.48, -10.21, 8.06], ["Si", 2.03, -14.52, -0.96], ["Si", 1.9, -12.83, -2.66], ["Si", 1.9, -10.35, -0.82], ["Si", 1.93, -17.03, -2.69], ["Si", 1.98, -14.98, 2.64], ["Si", 2.28, -12.93, 1.02], ["Si", 1.87, -10.36, 2.71], ["Si", 1.9, -17.04, 0.82], ["Si", 1.86, -0.89, -0.84], ["Si", 2.26, -12.88, 4.36], ["Si", 3.73, -17.08, -4.51], ["Si", 1.78, -3.43, -2.68], ["Ti", 1.84, -5.36, 2.79], ["Ti", 3.8, -15.06, -2.7], ["Ti", 3.68, -12.22, -4.4], ["Ti", 3.74, -15.1, 0.77], ["Ti", 3.75, -12.27, -0.9], ["Ti", 3.67, -15.04, 4.54], ["Ti", 3.94, -12.19, 2.71], ["Ti", 3.58, -1.4, 0.95], ["Ti", 3.71, -12.23, 6.29], ["Ti", 5.44, -8.22, -6.25], ["Ti", 5.52, -19.04, -0.9], ["Ti", 5.47, -8.26, -2.81], ["Ti", 5.38, -5.45, -4.51], ["Ti", 5.64, -8.27, 1.12], ["Ti", 5.3, -5.33, -0.87], ["Ti", 5.64, -8.27, 4.51], ["Ti", 5.35, -5.35, 2.7], ["Ti", 7.34, -15.04, -2.7], ["Ti", 7.3, -12.24, -4.49], ["Ti", 7.35, -15.07, 0.84], ["Ti", 7.33, -12.24, -0.94], ["Ti", 7.26, -15.07, 4.5], ["Ti", 7.35, -12.22, 2.73], ["Ti", 7.11, -1.41, 0.99], ["Ti", 7.37, -12.18, 6.34], ["Ti", 9.03, -8.22, -6.24], ["Ti", 9.11, -19.05, -0.88], ["Ti", 9.17, -8.27, -2.75], ["Ti", 9.0, -5.47, -4.46], ["Ti", 9.16, -8.27, 0.84], ["Ti", 8.89, -5.37, -0.93], ["Ti", 9.15, -8.24, 4.52], ["Ti", 8.96, -5.39, 2.65], ["Ti", 10.84, -15.03, -2.68], ["Ti", 10.84, -12.22, -4.48], ["Ti", 10.83, -15.05, 0.98], ["Ti", 10.87, -12.21, -0.9], ["Ti", 10.86, -15.07, 4.31], ["Ti", 10.82, -12.2, 2.67], ["Ti", 10.76, -1.42, 1.08], ["Ti", 10.87, -12.08, 6.31], ["Ti", 12.66, -8.22, -6.26], ["Ti", 12.68, -19.01, -0.78], ["Ti", 12.73, -8.27, -2.71], ["Ti", 12.65, -5.47, -4.46], ["Ti", 12.82, -8.25, 0.91], ["Ti", 12.52, -5.4, -0.96], ["Ti", 12.66, -8.19, 4.51], ["Ti", 12.43, -5.4, 2.52], ["Ti", 14.62, -15.02, -2.63], ["Ti", 14.56, -12.28, -4.35], ["Ti", 14.65, -15.09, 0.95], ["Ti", 14.44, -12.26, -0.85], ["Ti", 14.58, -15.09, 4.42], ["Ti", 14.44, -12.3, 2.71], ["Ti", 14.57, -15.06, 8.04], ["Ti", 14.16, -12.2, 6.27], ["Ti", 1.82, -8.18, -9.86], ["Ti", 14.49, -12.28, 9.82], ["Ti", 1.87, -8.22, -6.32], ["Ti", 1.82, -5.45, -8.08], ["Ti", 1.9, -8.28, -2.83], ["Ti", 1.86, -5.42, -4.59], ["Ti", 1.92, -8.33, 1.07], ["Ti", 1.75, -5.3, -0.84], ["Ti", 1.87, -8.24, 4.56]]}, "run_times": ["relaxations with the learned potential PET-MAD, and not DFT, 5 runs (55 to 210 atoms): 38 to 119 s each on 4 vCPUs (AMD EPYC).", "PBEsol relaxation, in VASP, 6 runs (198 to 210 atoms): 683 to 10,554 s each on 32 vCPUs (AMD EPYC, Intel Xeon).", "r²SCAN single point with optical matrix elements, in VASP, 6 runs (198 to 210 atoms): 2,067 to 3,093 s each on 32 vCPUs (AMD EPYC, Intel Xeon).", "PBEsol single point with optical matrix elements, in VASP, 6 runs (198 to 210 atoms): 908 to 2,386 s each on 32 vCPUs (AMD EPYC, Intel Xeon).", "LDA single point with optical matrix elements, in VASP, 6 runs (198 to 210 atoms): 1,005 to 2,563 s each on 32 vCPUs (AMD EPYC)."]}